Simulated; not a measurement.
{"formula": "Ba2Fe3O8", "space_group": "P-1", "property": "magnetic ground state among collinear orders", "method": {"name": "r²SCAN+U (U = 2.5 eV on Fe)", "program": "dft", "known_error": "On oxides and halides with a U in our tests, it told rightly whether a magnet has a net moment or is an antiferromagnet in 158 of 184, missed measured ordered moments by 0.3 μB on average, and gave an order to 10 of 11 that really have none. Its competing phases and elements may have used any of our builds. Put on one zero, their energies agreed within 0.13 meV per atom in nine of ten, but about one magnetic run in fifty ended in another state."}, "notes": ["The moments are spins alone, and a site's is that within a sphere whose radius is about 0.4 of its atom's shortest bond.", "A label such as Fe1 counts that element's sites, in the structure's order.", "In our tests on oxides, the gap in r²SCAN with a U missed measured ones by 0.5 eV on average, and was about as often too wide as too narrow.", "With a U, an order of the d orbitals can distort a crystal far more than it really does."], "caution": "Some of these results are doubtful; see the notes after them.", "structure": {"cell": {"a": 5.265, "b": 6.391, "c": 6.476, "alpha": 110.29, "beta": 112.62, "gamma": 94.62}, "sites": [["Ba", "2i", 0.2534, 0.7198, 0.4456], ["Fe", "1a", 0, 0, 0], ["Fe", "2i", 0.4206, 0.2716, 0.9681], ["O", "2i", 0.1019, 0.0242, 0.7617], ["O", "2i", 0.2507, 0.2878, 0.1844], ["O", "2i", 0.3051, 0.4718, 0.7899], ["O", "2i", 0.3613, 0.8746, 0.1546]], "relaxed_in": "r²SCAN+U (U = 2.5 eV on Fe)", "starting_structure": "a guess, made by putting other elements into a known structure and scaling its cell"}, "values": {"magnetic_order": "antiferromagnetic", "kind_of_order_is_decided_in_this_method": true, "net_moment_μB_per_formula_unit": 0.0, "site_moments_μB": {"Fe1": [3.3, -3.3], "Fe2": [3.1, -3.1], "O3": [0.12, -0.12], "O4": [0.06, -0.06]}, "list_of_orders": [{"order": "the ground state's order (spins opposed in all of the Fe2–Fe2 pairs at 2.81 Å, all of the Fe1–Fe2 pairs at 2.82 Å, all at 3.60 Å, none at 5.29 Å and all at 5.33 Å)", "energy_meV_per_magnetic_atom": -109}, {"order": "spins opposed in all of the Fe2–Fe2 pairs at 2.81 Å, all of the Fe1–Fe2 pairs at 2.82 Å, all at 3.60 Å, none at 5.29 Å and none at 5.33 Å", "energy_meV_per_magnetic_atom": -109}, {"order": "spins opposed in all of the Fe2–Fe2 pairs at 2.81 Å, all of the Fe1–Fe2 pairs at 2.82 Å, none at 3.60 Å, all at 5.29 Å and all at 5.33 Å", "energy_meV_per_magnetic_atom": -86}, {"order": "parallel spins", "energy_meV_per_magnetic_atom": 0}]}, "ground_state": {"method": "r²SCAN+U", "program": "dft", "energy_above_hull_meV_per_atom": 54}, "notes_on_the_results": {"notes": ["By their coarse meshes of k-points, the list's energies can be several meV off.", "The crystal's relaxation began in space group C2/m with 13 atoms in the primitive cell, and didn't keep that symmetry.", "Spins are opposed in all of the Fe2–Fe2 pairs at 2.81 Å and in all of the Fe1–Fe2 pairs at 2.82 Å. The spins form alternating (010) layers, 1.6 to 2.7 Å apart.", "This is the lowest state found from 38 collinear starts. The list's distances and energies, per Fe, are from rougher runs with fewer k-points, on one structure close to the final one. With the two compared states relaxed and with the full k-points, this state lies 104 meV per Fe below parallel spins. The list leaves out further states.", "The electrons with a U may settle in several states, and this is the lowest that a search found in this cell. The orbitals with a U have less symmetry than the starting structure, and the atoms were free to follow."]}}